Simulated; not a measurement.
{"formula": "MnPd12Sb3", "space_group": "P4/mmm", "property": "altermagnetism and spin splitting", "method": {"name": "r²SCAN", "program": "dft", "known_error": "Its classing of a given order agreed with a second analysis for all 137 antiferromagnets in our tests, so it is as sure as the calculated order and structure."}, "notes": ["These values belong to the calculated collinear order, which may well not be the real one, and another order would have others.", "The values leave out spin–orbit coupling.", "The remaining notes are on the crystal's structure and ground state.", "r²SCAN can give a metal moments that are too large, or that the real one lacks, and can choose the wrong order."], "caution": "The crystal's structure or ground state is in some doubt; see the notes after the results.", "structure": {"cell": {"a": 4.002, "c": 15.895}, "sites": [["Mn", "1a", 0, 0, 0], ["Pd", "1c", 0.5, 0.5, 0], ["Pd", "1d", 0.5, 0.5, 0.5], ["Pd", "2h", 0.5, 0.5, 0.2512], ["Pd", "4i", 0, 0.5, 0.1211], ["Pd", "4i", 0, 0.5, 0.3744], ["Sb", "1b", 0, 0, 0.5], ["Sb", "2g", 0, 0, 0.2392]], "relaxed_in": "r²SCAN", "starting_structure": "a calculated one from the Alexandria database"}, "values": {"is_altermagnet": false, "largest_spin_moment_within_a_sphere_μB": 4.28}, "ground_state": {"method": "r²SCAN", "program": "dft", "energy_above_hull_meV_per_atom": 27, "magnetic_order": "antiferromagnetic", "kind_of_order_is_decided_in_this_method": false}, "notes_on_the_results": {"notes": ["In the calculated order, spins are parallel out to 14.43 Å, and opposed in all of the Mn–Mn pairs at 15.89 Å and in none at 16.01 Å. The real crystal's pattern can be another.", "It isn't an altermagnet, since a translation takes one spin's atoms to the other's, which makes the two spins' bands the same at every k-point. None of the orders that were searched is one.", "The remaining notes are on the crystal's structure and ground state.", "The magnetic order is undecided, since the lowest states are too close to rank with confidence."]}}